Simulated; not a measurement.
{"formula": "Hf2ZrPd2", "space_group": "P4/mbm", "property": "Bader charges", "method": {"name": "r²SCAN, with Bader's analysis of the density", "program": "our DFT code", "known_error": "In our tests on over 100 crystals, our DFT code's and VASP's mean charges of an element differed by 0.01 e in the median, and by about 0.3 e at most, in perchlorates, where our DFT code's match a calculation with all the electrons."}, "notes": ["A Bader charge is not an oxidation state: in a salt it's usually smaller, and in an alloy it also counts how the atoms share the space.", "Our own script averages the atoms' charges, and gives any maximum of the density on a bond between two like atoms of a non-metal or metalloid to those atoms.", "Electrons between the atoms, as in an electride, count as an atom's unless the density has a maximum there.", "The values leave out spin–orbit coupling."], "structure": {"cell": {"a": 7.691, "c": 3.282}, "sites": [["Hf", "4g", 0.1682, 0.6682, 0], ["Zr", "2b", 0, 0, 0.5], ["Pd", "4h", 0.3719, 0.8719, 0.5]], "relaxed_in": "r²SCAN", "starting_structure": "a calculated one from the Alexandria database"}, "values": {"mean_charges_e": {"Hf": 1.42, "Zr": 0.85, "Pd": -1.84}, "mean_basin_volumes_Å3": {"Hf": 15.5, "Zr": 19.2, "Pd": 23.4}}, "ground_state": {"method": "r²SCAN", "program": "our DFT code", "energy_above_hull_meV_per_atom": 68, "magnetic_order": "none"}, "run_times": {"this_property": ["Our DFT code, r²SCAN single point with Bader charges (10 atoms, 450 k-points): 53 s on 4 vCPUs (Intel Xeon)."]}}